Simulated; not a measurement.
{"formula": "HfN", "space_group": "Fm-3m", "property": "sound and Debye temperature", "units": {"Debye temperature": "K", "longitudinal speed of sound": "km/s", "transverse speed of sound": "km/s"}, "notes": ["The starting structure is a measured one from the Crystallography Open Database, with 2 atoms in the primitive cell.", "A method without structure_from relaxed the crystal itself. Its time sums all of its runs on this crystal, with any search of magnetic orders. A method with structure_from starts from that ground state, whose runs its time leaves out, and so does one with relaxed_again_from, which then relaxes the crystal by its own method. Runs on elements and free atoms, which many crystals share, are mostly left out too. Machines differ, so like runs' times can differ severalfold. K-points are counted before symmetry."], "notes_on_several_methods": [{"methods": ["B3LYP, from the polycrystal's moduli", "PBE0, from the polycrystal's moduli", "r²SCAN0, from the polycrystal's moduli", "r²SCANh, from the polycrystal's moduli"], "note": "With unscreened exchange a metal's shear constants may be further off."}], "caution": "Some of these results are doubtful; see the notes after them.", "calculated": {"the local density approximation": [{"method": "LDA, from the elastic constants", "program": "our DFT code", "structure_from": "LDA", "calculation": "Christoffel's equation for sound", "values": {"longitudinal speed of sound": 6.11, "transverse speed of sound": 3.49, "Debye temperature": 508}, "vCPU_hours": 0.11, "longest_run": "Our DFT code, LDA relaxation in a fixed cell for the elastic constants (2 atoms, 26×26×26 k-mesh, 1 step): 13 s on 16 vCPUs (Intel Xeon)"}], "GGAs": [{"method": "AM05, from the elastic constants", "program": "VASP 6.6.1", "structure_from": "AM05", "calculation": "Christoffel's equation for sound", "values": {"longitudinal speed of sound": 6.06, "transverse speed of sound": 3.45, "Debye temperature": 500}}, {"method": "BLYP, from the elastic constants", "program": "our DFT code", "structure_from": "BLYP", "calculation": "Christoffel's equation for sound", "values": {"longitudinal speed of sound": 5.71, "transverse speed of sound": 3.23, "Debye temperature": 462}, "vCPU_hours": 0.044, "longest_run": "Our DFT code, BLYP relaxation in a fixed cell for the elastic constants (2 atoms, 25×25×25 k-mesh, 1 step): 5 s on 16 vCPUs (Intel Xeon)"}, {"method": "PBE, from the elastic constants", "program": "our DFT code", "structure_from": "PBE", "calculation": "Christoffel's equation for sound", "values": {"longitudinal speed of sound": 5.86, "transverse speed of sound": 3.34, "Debye temperature": 481}, "vCPU_hours": 0.076, "longest_run": "Our DFT code, PBE relaxation in a fixed cell for the elastic constants (2 atoms, 25×25×25 k-mesh, 1 step): 11 s on 16 vCPUs (Intel Xeon)"}, {"method": "PBEsol, from the elastic constants", "program": "our DFT code", "structure_from": "PBEsol", "calculation": "Christoffel's equation for sound", "values": {"longitudinal speed of sound": 6.01, "transverse speed of sound": 3.43, "Debye temperature": 498}, "vCPU_hours": 0.071, "longest_run": "Our DFT code, PBEsol relaxation in a fixed cell for the elastic constants (2 atoms, 26×26×26 k-mesh, 1 step): 12 s on 16 vCPUs (Intel Xeon)"}, {"method": "revPBE, from the elastic constants", "program": "our DFT code", "structure_from": "revPBE", "calculation": "Christoffel's equation for sound", "values": {"longitudinal speed of sound": 5.79, "transverse speed of sound": 3.31, "Debye temperature": 474}, "vCPU_hours": 0.053, "longest_run": "Our DFT code, revPBE relaxation in a fixed cell for the elastic constants (2 atoms, 25×25×25 k-mesh, 1 step): 7 s on 16 vCPUs (Intel Xeon)"}, {"method": "RPBE, from the elastic constants", "program": "our DFT code", "structure_from": "RPBE", "calculation": "Christoffel's equation for sound", "values": {"longitudinal speed of sound": 5.77, "transverse speed of sound": 3.29, "Debye temperature": 471}, "vCPU_hours": 0.04, "longest_run": "Our DFT code, RPBE relaxation in a fixed cell for the elastic constants (2 atoms, 25×25×25 k-mesh, 1 step): 5 s on 16 vCPUs (Intel Xeon)"}], "GGAs with dispersion forces": [{"method": "BEEF-vdW, from the elastic constants", "program": "VASP 6.6.1", "structure_from": "BEEF-vdW", "calculation": "Christoffel's equation for sound", "values": {"longitudinal speed of sound": 5.88, "transverse speed of sound": 3.33, "Debye temperature": 478}}, {"method": "optB86b-vdW, from the elastic constants", "program": "VASP 6.6.1", "structure_from": "optB86b-vdW", "calculation": "Christoffel's equation for sound", "values": {"longitudinal speed of sound": 6.0, "transverse speed of sound": 3.4, "Debye temperature": 490}}, {"method": "optB88-vdW, from the elastic constants", "program": "VASP 6.6.1", "structure_from": "optB88-vdW", "calculation": "Christoffel's equation for sound", "values": {"longitudinal speed of sound": 5.95, "transverse speed of sound": 3.36, "Debye temperature": 483}}, {"method": "PBE+D3, from the elastic constants", "program": "our DFT code", "structure_from": "PBE+D3", "calculation": "Christoffel's equation for sound", "values": {"longitudinal speed of sound": 5.96, "transverse speed of sound": 3.41, "Debye temperature": 492}, "vCPU_hours": 0.062, "longest_run": "Our DFT code, PBE+D3 relaxation in a fixed cell for the elastic constants (2 atoms, 26×26×26 k-mesh, 1 step): 7 s on 16 vCPUs (Intel Xeon)"}, {"method": "rev-vdW-DF2, from the elastic constants", "program": "VASP 6.6.1", "structure_from": "rev-vdW-DF2", "calculation": "Christoffel's equation for sound", "values": {"longitudinal speed of sound": 5.99, "transverse speed of sound": 3.4, "Debye temperature": 490}}, {"method": "revPBE+D3, from the elastic constants", "program": "our DFT code", "structure_from": "revPBE+D3", "calculation": "Christoffel's equation for sound", "values": {"longitudinal speed of sound": 5.97, "transverse speed of sound": 3.43, "Debye temperature": 495}, "vCPU_hours": 0.076, "longest_run": "Our DFT code, revPBE+D3 relaxation in a fixed cell for the elastic constants (2 atoms, 26×26×26 k-mesh, 1 step): 12 s on 16 vCPUs (Intel Xeon)"}, {"method": "rVV10, from the elastic constants", "program": "VASP 6.6.1", "structure_from": "rVV10", "calculation": "Christoffel's equation for sound", "values": {"longitudinal speed of sound": 5.84, "transverse speed of sound": 3.28, "Debye temperature": 469}}, {"method": "vdW-DF-cx, from the elastic constants", "program": "VASP 6.6.1", "structure_from": "vdW-DF-cx", "calculation": "Christoffel's equation for sound", "values": {"longitudinal speed of sound": 6.05, "transverse speed of sound": 3.43, "Debye temperature": 495}}, {"method": "vdW-DF2, from the elastic constants", "program": "VASP 6.6.1", "structure_from": "vdW-DF2", "calculation": "Christoffel's equation for sound", "values": {"longitudinal speed of sound": 5.65, "transverse speed of sound": 3.15, "Debye temperature": 447}}, {"method": "vdW-DF3-opt2, from the elastic constants", "program": "VASP 6.6.1", "structure_from": "vdW-DF3-opt2", "calculation": "Christoffel's equation for sound", "values": {"longitudinal speed of sound": 6.01, "transverse speed of sound": 3.41, "Debye temperature": 491}}], "meta-GGAs": [{"method": "LAK, from the elastic constants", "program": "VASP 6.6.1", "structure_from": "LAK", "calculation": "Christoffel's equation for sound", "values": {"longitudinal speed of sound": 6.04, "transverse speed of sound": 3.44, "Debye temperature": 494}}, {"method": "MS2, from the elastic constants", "program": "VASP 6.6.1", "structure_from": "MS2", "calculation": "Christoffel's equation for sound", "values": {"longitudinal speed of sound": 6.06, "transverse speed of sound": 3.42, "Debye temperature": 494}}, {"method": "OFR2, from the elastic constants", "program": "VASP 6.6.1", "structure_from": "OFR2", "calculation": "Christoffel's equation for sound", "values": {"longitudinal speed of sound": 6.03, "transverse speed of sound": 3.4, "Debye temperature": 491}}, {"method": "revTPSS, from the elastic constants", "program": "VASP 6.6.1", "structure_from": "revTPSS", "calculation": "Christoffel's equation for sound", "values": {"longitudinal speed of sound": 6.02, "transverse speed of sound": 3.42, "Debye temperature": 493}}, {"method": "r²SCAN+D3, from the elastic constants", "program": "our DFT code", "structure_from": "r²SCAN+D3", "calculation": "Christoffel's equation for sound", "values": {"longitudinal speed of sound": 6.08, "transverse speed of sound": 3.48, "Debye temperature": 504}, "vCPU_hours": 0.17, "longest_run": "Our DFT code, r²SCAN+D3 relaxation in a fixed cell for the elastic constants (2 atoms, 26×26×26 k-mesh, 1 step): 29 s on 16 vCPUs (Intel Xeon)"}, {"method": "r²SCAN+D4, from the elastic constants", "program": "our DFT code", "structure_from": "r²SCAN+D4", "calculation": "Christoffel's equation for sound", "values": {"longitudinal speed of sound": 6.06, "transverse speed of sound": 3.47, "Debye temperature": 503}, "vCPU_hours": 0.12, "longest_run": "Our DFT code, r²SCAN+D4 relaxation in a fixed cell for the elastic constants (2 atoms, 26×26×26 k-mesh, 1 step): 14 s on 16 vCPUs (Intel Xeon)"}, {"method": "r²SCAN+rVV10, from the elastic constants", "program": "our DFT code", "structure_from": "r²SCAN+rVV10", "calculation": "Christoffel's equation for sound", "values": {"longitudinal speed of sound": 6.08, "transverse speed of sound": 3.48, "Debye temperature": 503}, "vCPU_hours": 0.18, "longest_run": "Our DFT code, r²SCAN+rVV10 relaxation in a fixed cell for the elastic constants (2 atoms, 26×26×26 k-mesh, 1 step): 30 s on 16 vCPUs (Intel Xeon)"}, {"method": "r²SCAN, from the elastic constants", "program": "our DFT code", "structure_from": "r²SCAN", "calculation": "Christoffel's equation for sound", "values": {"longitudinal speed of sound": 6.04, "transverse speed of sound": 3.45, "Debye temperature": 499}, "vCPU_hours": 0.22, "longest_run": "Our DFT code, r²SCAN relaxation in a fixed cell for the elastic constants (2 atoms, 26×26×26 k-mesh, 1 step): 37 s on 16 vCPUs (Intel Xeon)"}, {"method": "r²SCAN, from the elastic constants", "program": "VASP 6.6.1", "structure_from": "r²SCAN", "calculation": "Christoffel's equation for sound", "values": {"longitudinal speed of sound": 6.11, "transverse speed of sound": 3.48, "Debye temperature": 504}}, {"method": "SCAN, from the elastic constants", "program": "VASP 6.6.1", "structure_from": "SCAN", "calculation": "Christoffel's equation for sound", "values": {"longitudinal speed of sound": 6.06, "transverse speed of sound": 3.41, "Debye temperature": 494}}], "hybrid functionals": [{"method": "B3LYP, from the polycrystal's moduli", "program": "our DFT code", "structure_from": "B3LYP", "calculation": "small strains in a hybrid", "notes": ["Our DFT code strained the relaxed crystal in B3LYP. Its stresses are corrected for a coarse k-mesh by runs of r²SCAN."], "caution": "Some of these results are doubtful; see the notes after them.", "values": {"Debye temperature": 490}, "vCPU_hours": 2.5, "longest_run": "Our DFT code, B3LYP single point for the elastic constants (2 atoms, 14×14×14 k-mesh): 3.2 min on 16 vCPUs (AMD EPYC)", "notes_on_the_results": {"notes": ["With 2,744 k-points on the coarse mesh in place of 1,728, the bulk and shear moduli are 270 and 149 GPa, and single strains' stiffnesses move by up to 5%."]}}, {"method": "HSE06+D3, from the polycrystal's moduli", "program": "our DFT code", "structure_from": "HSE06+D3", "calculation": "small strains in HSE06", "notes": ["Our DFT code strained the relaxed crystal in HSE06+D3. Its stresses are corrected for a coarse k-mesh by runs of r²SCAN+rVV10."], "caution": "Some of these results are doubtful; see the notes after them.", "values": {"Debye temperature": 530}, "vCPU_hours": 2.9, "longest_run": "Our DFT code, HSE06+D3 single point for the elastic constants (2 atoms, 14×14×14 k-mesh): 4.2 min on 16 vCPUs (Intel Xeon)", "notes_on_the_results": {"notes": ["With 2,744 k-points on the coarse mesh in place of 1,728, the bulk and shear moduli are 306 and 183 GPa, and single strains' stiffnesses move by up to 1%."]}}, {"method": "HSE06, from the polycrystal's moduli", "program": "our DFT code", "structure_from": "HSE06", "calculation": "small strains in HSE06", "notes": ["Our DFT code strained the relaxed crystal in HSE06. Its stresses are corrected for a coarse k-mesh by runs of r²SCAN."], "caution": "Some of these results are doubtful; see the notes after them.", "values": {"Debye temperature": 512}, "vCPU_hours": 2.8, "longest_run": "Our DFT code, HSE06 single point for the elastic constants (2 atoms, 14×14×14 k-mesh): 3.2 min on 16 vCPUs (AMD EPYC)", "notes_on_the_results": {"notes": ["With 2,744 k-points on the coarse mesh in place of 1,728, the bulk and shear moduli are 288 and 169 GPa, and single strains' stiffnesses move by up to 1%."]}}, {"method": "HSEsol, from the polycrystal's moduli", "program": "our DFT code", "structure_from": "HSEsol", "calculation": "small strains in a hybrid", "notes": ["Our DFT code strained the relaxed crystal in HSEsol. Its stresses are corrected for a coarse k-mesh by runs of r²SCAN."], "caution": "Some of these results are doubtful; see the notes after them.", "values": {"Debye temperature": 524}, "vCPU_hours": 2.6, "longest_run": "Our DFT code, HSEsol single point for the elastic constants (2 atoms, 14×14×14 k-mesh): 3.3 min on 16 vCPUs (Intel Xeon)", "notes_on_the_results": {"notes": ["With 2,744 k-points on the coarse mesh in place of 1,728, the bulk and shear moduli are 303 and 178 GPa, and single strains' stiffnesses move by up to 1%."]}}, {"method": "PBE0, from the polycrystal's moduli", "program": "our DFT code", "structure_from": "PBE0", "calculation": "small strains in a hybrid", "notes": ["Our DFT code strained the relaxed crystal in PBE0. Its stresses are corrected for a coarse k-mesh by runs of r²SCAN."], "caution": "Some of these results are doubtful; see the notes after them.", "values": {"Debye temperature": 512}, "vCPU_hours": 2.1, "longest_run": "Our DFT code, PBE0 single point for the elastic constants (2 atoms, 14×14×14 k-mesh): 3.4 min on 16 vCPUs (Intel Xeon)", "notes_on_the_results": {"notes": ["With 2,744 k-points on the coarse mesh in place of 1,728, the bulk and shear moduli are 290 and 163 GPa, and single strains' stiffnesses move by up to 7%."]}}, {"method": "r²SCAN0, from the polycrystal's moduli", "program": "our DFT code", "structure_from": "r²SCAN0", "calculation": "small strains in a hybrid", "notes": ["Our DFT code strained the relaxed crystal in r²SCAN0. Its stresses are corrected for a coarse k-mesh by runs of r²SCAN."], "caution": "Some of these results are doubtful; see the notes after them.", "values": {"Debye temperature": 520}, "vCPU_hours": 2.5, "longest_run": "Our DFT code, r²SCAN0 relaxation in a fixed cell for the elastic constants (2 atoms, 12×12×12 k-mesh, 1 step): 2.7 min on 16 vCPUs (AMD EPYC)", "notes_on_the_results": {"notes": ["With 2,744 k-points on the coarse mesh in place of 1,728, the bulk and shear moduli are 299 and 170 GPa, and single strains' stiffnesses move by up to 6%."]}}, {"method": "r²SCANh, from the polycrystal's moduli", "program": "our DFT code", "structure_from": "r²SCANh", "calculation": "small strains in a hybrid", "notes": ["Our DFT code strained the relaxed crystal in r²SCANh. Its stresses are corrected for a coarse k-mesh by runs of r²SCAN."], "caution": "Some of these results are doubtful; see the notes after them.", "values": {"Debye temperature": 512}, "vCPU_hours": 3.1, "longest_run": "Our DFT code, r²SCANh relaxation in a fixed cell for the elastic constants (2 atoms, 12×12×12 k-mesh, 1 step): 3.6 min on 16 vCPUs (Intel Xeon)", "notes_on_the_results": {"notes": ["With 2,744 k-points on the coarse mesh in place of 1,728, the bulk and shear moduli are 290 and 167 GPa, and single strains' stiffnesses move by up to 3%."]}}]}, "notes_on_the_results": {"notes_on_several_methods": [{"methods": ["B3LYP, from the polycrystal's moduli", "HSE06+D3, from the polycrystal's moduli", "HSE06, from the polycrystal's moduli", "HSEsol, from the polycrystal's moduli", "PBE0, from the polycrystal's moduli", "r²SCAN0, from the polycrystal's moduli", "r²SCANh, from the polycrystal's moduli"], "note": "r²SCAN has next to no gap there, so that correction is rough."}]}}